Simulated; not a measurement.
{"formula": "YCo9Zn2", "space_group": "P4/mbm", "property": "magnetic ground state among collinear orders", "method": {"name": "r²SCAN", "program": "dft", "known_error": "On metals of V to Ni other than oxides and halides in our tests, it told rightly whether a magnet has a net moment or is an antiferromagnet in 82 of 96, made strong magnets' net moments 14% too large on average, and gave moments to 13 of 22 that have no magnetic order. Its competing phases and elements may have used any of our builds. Put on one zero, their energies agreed within 0.13 meV per atom in nine of ten, but about one magnetic run in fifty ended in another state."}, "notes": ["The moments are spins alone, and a site's is that within a sphere whose radius is about 0.4 of its atom's shortest bond.", "A label such as Co1 counts that element's sites, in the structure's order.", "Moments that are too large can reverse the polarisation's sign, as they do in iron.", "r²SCAN puts the magnetic metals Cr, Fe and Co too low in energy beside many of their compounds, so one that has been made can seem unstable, most of all where that element is among its competing phases.", "In our tests r²SCAN made most magnetic metals' net moments too large, a few by over half. A weak moment can be several times too large, and even a large one may not be real."], "caution": "Some of these results are doubtful; see the notes after them.", "values": {"magnetic_order": "ferromagnetic", "kind_of_order_is_decided_in_this_method": true, "net_moment_μB_per_formula_unit": 14.69, "magnetisation_T": 1.12, "site_moments_μB": {"Y": -0.26, "Co1": 1.9, "Co2": 1.9, "Co3": 1.75, "Zn": -0.05}, "spin_polarisation_at_fermi_level_percent": -51, "list_of_orders": [{"order": "parallel spins", "energy_meV_per_magnetic_atom": 0}, {"order": "spins opposed in all of the Co3–Co3 pairs at 2.27 Å, none of the Co1–Co3 pairs at 2.37 Å, none of the Co1–Co2 pairs at 2.38 Å and none of the Co2–Co3 pairs at 2.38 Å", "energy_meV_per_magnetic_atom": 92}, {"order": "spins opposed in none of the Co3–Co3 pairs at 2.27 Å, none of the Co1–Co3 pairs at 2.37 Å, none of the Co1–Co2 pairs at 2.38 Å and all of the Co2–Co3 pairs at 2.38 Å", "energy_meV_per_magnetic_atom": 186}]}, "structure": {"cell": {"a": 7.963, "c": 4.801}, "sites": [["Y", "2a", 0, 0, 0], ["Co", "2c", 0, 0.5, 0.5], ["Co", "8j", 0.0704, 0.2095, 0.5], ["Co", "8k", 0.1778, 0.6778, 0.2363], ["Zn", "4g", 0.382, 0.882, 0]], "relaxed_in": "r²SCAN", "starting_structure": "a calculated one from the Alexandria database"}, "ground_state": {"method": "r²SCAN", "program": "dft", "energy_above_hull_meV_per_atom": 59}, "notes_on_the_results": {"notes": ["By their coarse meshes of k-points, the list's energies can be several meV off.", "The polarisation is averaged over about 0.1 eV, and is negative since it favours the minority spin.", "The opposed moments on Y are too small to count in the order's name, and over 0.5 μB they would make it ferrimagnetic.", "This is the lowest state found from 17 collinear starts. The list's distances and energies, per Co, are from rougher runs with fewer k-points, on the structure relaxed from parallel spins. With the two compared states relaxed and with the full k-points, the best other state lies 81 meV per Co higher. The list leaves out further states, from +203 up."]}}